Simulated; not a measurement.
{"formula": "Lu2Si2O7", "space_group": "P2_1/c", "property": "refractive index and optical absorption", "method": {"name": "r²SCAN by independent particles, moved to HSE06's gap, without excitons, local fields, phonons or spin–orbit coupling", "program": "dft", "known_error": "In our tests on 54 crystals with direct gaps over 1.2 eV, it missed the refractive index measured below the gap by 3% on average, while Abbe numbers were about a quarter too high, and absorption near the edge was often only half the measured."}, "notes": ["r²SCAN puts lutetium's filled 4f level too high, so it may form the valence top here or mix into it, where a real crystal's doesn't.", "The onsets share the error of HSE06's gap. In our tests on 19 crystals other than halides to which it gave over 6 eV, HSE06 missed the measured gap, mostly an edge of absorption, by 0.65 eV on average, and was usually too narrow.", "The remaining notes are on the crystal's structure and ground state.", "The gap in r²SCAN is typically 20 to 30% too narrow, by our tests."], "caution": "Some of these results are doubtful; see the notes after them.", "structure": {"cell": {"a": 4.703, "b": 10.629, "c": 5.492, "beta": 96.25}, "sites": [["Lu", "4e", 0.3912, 0.1512, 0.5925], ["Si", "4e", 0.1396, 0.613, 0.3534], ["O", "2a", 0, 0, 0], ["O", "4e", 0.1198, 0.2045, 0.2567], ["O", "4e", 0.2958, 0.5504, 0.1301], ["O", "4e", 0.3779, 0.684, 0.5412]], "relaxed_in": "r²SCAN", "starting_structure": "a calculated one from the Open Quantum Materials Database"}, "values": {"refractive_index_at_long_wavelengths": 1.74, "electronic_permittivity": 3.03, "refractive_index_at_589_nm": 1.76, "refractive_index_at_589_nm_by_polarisation": {"at 9° from a": 1.73, "nearly perpendicular to the ab plane": 1.77, "along b": 1.77}, "birefringence_at_long_wavelengths": 0.043, "birefringence_at_589_nm": 0.045, "abbe_number": 68, "onset_of_direct_absorption_at_1_per_μm_eV": 7.18, "onset_above_band_gap_eV": 0.49, "onset_of_direct_absorption_at_10_per_μm_eV": 8.1, "direct_absorption_at_589_nm_per_μm": 0, "efficiency_of_an_ideal_solar_cell_0.5_μm_thick_by_direct_absorption_percent": 0.0}, "measured": ["Measured on Lu2Si2O7 (C2/m): refractive index 1.74 (Ce-doped)."], "ground_state": {"method": "r²SCAN", "program": "dft", "energy_above_hull_meV_per_atom": 0, "magnetic_order": "none"}, "notes_on_the_results": {"notes": ["Every transition is moved up by 1.21 eV, which makes the least direct gap 6.71 eV, as in HSE06. That is also its band gap, to within 0.02 eV.", "The transition across r²SCAN's least direct gap, at Γ, is weak: its Kane energy 2|p|²/m is 0.58 eV, as a mean over polarisations. The first transition at that point whose mean Kane energy is 1 eV or more lies 0.49 eV higher.", "Direct absorption that is under 1 per μm, but can still matter in a thick piece, begins at the least direct gap of 6.71 eV.", "Some polarisation reaches 1 per μm at 6.84 eV, and at 7.33 eV all of them do, a spread of 0.49 eV. The first polarisation lies at 39° from c and the last at 44° from a, 89° apart.", "Up to 14 eV, the mean ε₂, smoothed, has a peak of 4.0 at 12.4 eV.", "Spin–orbit coupling, which is left out, narrows the band gap by 0.09 eV, and may move the onsets by as much."]}, "run_times": {"this_property": ["HSE06 single point with band energies (22 atoms, 20 k-points, bands at 6 k-points): 30 s on 16 vCPUs (AMD EPYC).", "r²SCAN single point with independent-particle optics, 2 runs (22 atoms, 60 k-points): 28 s (1 k-point for the optics, 60 empty bands) and 8.3 min (82 empty bands) on 4 vCPUs (AMD EPYC).", "Together these used 43 vCPU-minutes."]}}